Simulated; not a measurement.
{"formula": "Sr2CaNi9", "space_group": "R-3m", "property": "magnetic ground state among collinear orders", "method": {"name": "r²SCAN", "program": "dft", "known_error": "On metals of V to Ni other than oxides and halides in our tests, it told rightly whether a magnet has a net moment or is an antiferromagnet in 82 of 96, made strong magnets' net moments 14% too large on average, and gave moments to 13 of 22 that have no magnetic order. Its competing phases and elements may have used any of our builds. Put on one zero, their energies agreed within 0.13 meV per atom in nine of ten, but about one magnetic run in fifty ended in another state."}, "notes": ["The moments are spins alone, and a site's is that within a sphere whose radius is about 0.4 of its atom's shortest bond.", "A label such as Ni1 counts that element's sites, in the structure's order.", "Moments that are too large can reverse the polarisation's sign, as they do in iron.", "In our tests r²SCAN made most magnetic metals' net moments too large, a few by over half. A weak moment can be several times too large, and even a large one may not be real."], "caution": "Some of these results are doubtful; see the notes after them.", "values": {"magnetic_order": "ferromagnetic", "kind_of_order_is_decided_in_this_method": false, "net_moment_μB_per_formula_unit": 3.23, "magnetisation_T": 0.21, "site_moments_μB": {"Sr": -0.05, "Ca": -0.04, "Ni1": 0.23, "Ni2": 0.54, "Ni3": 0.46}, "spin_polarisation_at_fermi_level_percent": -54, "list_of_orders": [{"order": "parallel spins", "energy_meV_per_magnetic_atom": 0}, {"order": "spins opposed in none of the Ni2–Ni3 pairs at 2.38 Å, none at 2.42 Å and all of the Ni3–Ni3 pairs at 4.63 Å (0.5 μB on only 8/9 of the Ni)", "energy_meV_per_magnetic_atom": 0.9}, {"order": "spins opposed in none of the Ni2–Ni3 pairs at 2.38 Å, all at 2.42 Å and none of the Ni3–Ni3 pairs at 4.63 Å (0.3 μB on Ni)", "energy_meV_per_magnetic_atom": 18.2}]}, "structure": {"cell": {"a": 5.028, "c": 24.648}, "sites": [["Sr", "6c", 0, 0, 0.1394], ["Ca", "3a", 0, 0, 0], ["Ni", "3b", 0, 0, 0.5], ["Ni", "6c", 0, 0, 0.3317], ["Ni", "18h", 0.164, 0.836, 0.4107]], "relaxed_in": "r²SCAN", "starting_structure": "a calculated one from the Alexandria database"}, "ground_state": {"method": "r²SCAN", "program": "dft", "energy_above_hull_meV_per_atom": 62}, "notes_on_the_results": {"notes": ["By their coarse meshes of k-points, the list's energies can be several meV off.", "The polarisation is averaged over about 0.1 eV, and is negative since it favours the minority spin.", "The magnetic order is undecided, since the lowest states are too close to rank with confidence. One of them has opposed spins and no net moment, and the values are for another.", "This is the lowest state found from 15 collinear starts. The list's distances and energies, per magnetic atom, are from rougher runs with fewer k-points, on the structure relaxed from parallel spins. With the full k-points, and relaxed only where that promised a gain, the best other state lies 1.3 meV per magnetic atom higher. The list leaves out further states, from +19.3 up. The atoms that count as magnetic here are 8/9 of the Ni."]}}